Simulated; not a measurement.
{"material": "amorphous GeO₂", "defect": "P in place of O", "method": "These results are calculated by density functional theory, in the hybrid HSE06 unless a key names another functional. The film is modelled by 6 periodic cells, with no surface, which were chosen from 11 for a low energy and a wide gap. First the learned potential PET-MAD-S 1.6 quenched them from the melt at about 60 K/ps, with springs to keep hot anions from pairing. r²SCAN then aged each by keeping whichever of over 100 local disturbances lowered it, and r²SCAN+rVV10 relaxed it to zero stress. Plain r²SCAN then relaxed its atoms once more. Each site is a random O atom of a cell. The film only relaxes about the defect, and isn't melted or annealed with it, so an impurity that was there during growth may be bonded otherwise. Our plane-wave PAW DFT code relaxed each charge at fixed volume and spin, first in r²SCAN (500 eV) from distorted starts and from the neighbouring charges' structures, and then in HSE06 (450 eV) from the best of those, at the k-point (¼, ¼, ¼), with Γ too for the band edges. Spin–orbit coupling and zero-point motion are left out. Charged cells have Kumagai and Oba's correction, and vertical levels that of Gake et al., both in our own code, with the film's dielectric constants from perturbation theory in r²SCAN, at Γ in one to three of its cells.", "known_error": "In our tests, mostly on vacancies, H and main-group guests in oxides and nitrides, a site's thermodynamic level in HSE06 moved by 0.05 eV in VASP at the same structures (root mean square), by 0.2 in a cell four times as large, and by 0.2 with 60% more starts, which moved a mean of six sites by 0.1. Most hardly moved, and a few by 1 eV or more. Those starts moved HSE06's vertical levels by 0.4 eV, and formation energies in both HSE06 and r²SCAN by 0.2, apart from two sites in Si₃N₄. Where we compared them, HSE06's gaps of such cells lay from about 1.5 eV under measured ones (SiO₂ and AlN) to about 1 over (Nb₂O₅), so whether a level near an edge is in a real film's gap isn't settled.", "check_against_measurements": "In HSE06, eleven vertical levels in amorphous oxides were 0.9 eV from measured absorption, photoemission and detrapping energies (root mean square), which misses our bar of 0.6, though an absorption also has the attraction that these leave out. The error in a change was 1.2 eV, against 2.1 for predicting none. HSE06's thermodynamic levels in two silicate glasses failed against redox potentials in melts: under 80% of pairs were in order, and changes were worse than predicting none. A melt compensates each charge and these cells don't, and the errors follow the defect's charge, by about 1 eV for each unit.", "definitions": "A level is the Fermi level at which two relaxed charges are equal in energy, whatever barrier lies between them. A vertical level keeps the atoms of its first charge, and has no attraction between electron and hole. Each method's edges are its own highest filled and lowest empty levels of the same cell with nothing added. They can be tail states, and they and the film's own traps can lie on the miscoordinated atoms that a fast quench leaves. U is the level at which a charge gains an electron less that at which it loses one. It is given only at sites where every carrier is on or beside the defect, so its mean needn't be the difference of the mean levels. A carrier counts as spread if under about half of it lies in a sphere of 15 atoms' volume. So small a cell can't hold a shallow, hydrogen-like state. A state with no unpaired electron is spin-restricted. Each method has its own state of each charge, which is the lowest that it found, except that one with a spread carrier has to be 0.7 eV lower to count, and one with a carrier trapped elsewhere 0.5 eV. Charges that weren't tried can be lower, as the film itself can trap further carriers. A bond is any contact within 0.45 Å of the covalent radii's sum that no third atom bridges at over 80°. Formation energies have the Fermi level at the method's own valence edge, and exchange atoms with black P and O₂ molecules. They leave out what the glass itself gained, where undoing the defect shows a gain. An atom's spin or share is that in its Voronoi cell.", "charges_tried": ["+1", "0", "−1"], "site": "4 of 6", "place_angstrom": [7.74, 8.15, 8.17], "bonds_of_the_O_that_was_there_in_r2scan": "Ge at 1.73, Ge at 1.74 Å", "the_host_cells_atoms_by_number_of_bonds_in_r2scan": {"Ge": {"4": 35, "5": 1}, "O": {"2": 71, "3": 1}}, "structure_before_relaxing_made_from_the_r2scan_host": {"lattice_angstrom": [[11.869, 0.055, -0.05], [0.055, 12.059, -0.165], [-0.05, -0.165, 12.231]], "positions_angstrom": {"Ge1": [2.55, 2.88, 2.69], "Ge2": [0.16, 8.13, 9.55], "Ge3": [2.22, 9.86, 6.77], "Ge4": [2.23, 8.12, 4.3], "Ge5": [9.19, 2.96, 6.04], "Ge6": [11.21, 7.44, 3.66], "Ge7": [11.16, 3.97, 8.07], "Ge8": [5.9, 1.23, 11.0], "Ge9": [8.82, 8.25, 9.52], "Ge10": [4.68, 5.85, 8.45], "Ge11": [6.89, 10.37, 10.67], "Ge12": [6.5, 4.24, 6.69], "Ge13": [1.86, 4.73, -0.04], "Ge14": [11.54, 9.73, 1.49], "Ge15": [11.7, 7.22, 0.14], "Ge16": [7.9, 3.45, 0.23], "Ge17": [6.11, 8.48, 0.77], "Ge18": [5.13, 2.55, 4.39], "Ge19": [2.1, 11.96, 1.6], "Ge20": [2.7, 9.53, 9.87], "Ge21": [6.92, 7.27, 6.94], "Ge22": [1.34, 5.29, 4.46], "Ge23": [8.05, 2.07, 3.3], "Ge24": [4.08, 11.91, 5.46], "Ge25": [1.48, 6.04, 7.77], "Ge26": [4.33, 10.14, 2.8], "Ge27": [8.66, 8.74, 4.87], "Ge28": [9.0, 0.45, 7.82], "Ge29": [9.6, 11.22, 3.54], "Ge30": [2.97, 0.39, 11.22], "Ge31": [4.07, 6.73, 11.26], "Ge32": [6.05, 11.85, 8.08], "Ge33": [10.84, 10.35, 6.32], "Ge34": [8.56, 6.64, -0.04], "Ge35": [0.94, 2.29, 9.94], "Ge36": [9.85, 2.2, 10.27], "O37": [4.37, 1.22, 11.84], "O38": [3.28, 5.21, 11.53], "O39": [9.49, 7.68, 3.72], "O40": [2.87, 8.48, 5.87], "O41": [5.21, 7.05, 7.27], "O42": [9.08, 0.69, 3.06], "O43": [11.48, 9.03, -0.09], "O44": [8.48, 9.67, 10.5], "O45": [2.34, 1.27, 9.86], "O46": [1.59, 5.37, 6.18], "O47": [4.82, 11.51, 6.96], "O48": [8.25, 10.3, 4.19], "O49": [10.06, 11.11, 7.69], "O50": [2.01, 1.22, 2.9], "O51": [0.86, 10.82, 2.06], "O52": [10.17, 6.46, 0.57], "O53": [7.54, 5.65, 6.63], "O54": [7.71, 5.16, 0.26], "O55": [5.86, 9.32, 11.59], "O56": [7.14, 8.13, 5.43], "O57": [6.97, 11.96, 11.39], "O58": [2.97, 5.57, 8.55], "O59": [11.41, 1.43, 10.43], "O60": [11.81, 8.03, 2.08], "O61": [10.42, 8.44, 8.9], "O62": [5.25, 6.39, 10.01], "O63": [7.65, 2.96, 6.9], "O64": [6.16, 10.44, 9.09], "O65": [4.88, 11.04, 4.17], "O66": [0.99, 5.97, 0.82], "O67": [6.55, 1.58, 4.04], "O68": [5.6, 1.16, 9.27], "O69": [3.53, 10.83, 10.68], "O70": [0.2, 6.82, 10.7], "O71": [10.42, 4.11, 6.49], "O72": [7.63, 2.86, 1.83], "O73": [0.49, 8.37, 4.62], "O74": [2.22, 3.44, 1.09], "O75": [8.57, 6.8, 10.47], "O76": [0.52, 10.03, 7.06], "O77": [4.27, 3.02, 2.95], "O78": [3.05, 8.03, 10.7], "O79": [5.58, 4.02, 5.22], "O80": [4.06, 1.57, 5.38], "O81": [1.22, 7.71, 8.17], "O82": [4.9, 7.24, 0.55], "O83": [5.77, 9.34, 2.24], "O84": [9.91, 8.88, 6.08], "O85": [9.36, 2.65, 11.87], "O86": [0.59, 2.75, 8.27], "O87": [3.69, 11.22, 1.59], "O88": [1.74, 0.5, 0.17], "O89": [1.66, 3.67, 3.96], "O90": [2.48, 11.26, 5.71], "O91": [5.43, 4.32, 8.06], "O92": [10.85, 11.23, 4.78], "O93": [9.81, 1.43, 6.62], "O94": [8.78, 1.07, 9.45], "O95": [2.99, 9.04, 3.05], "O96": [2.46, 6.46, 3.79], "O97": [8.94, 3.17, 4.34], "O98": [7.73, 7.87, 0.89], "O99": [10.05, 10.32, 2.1], "O100": [0.96, 9.63, 10.01], "O101": [9.92, 3.64, 9.26], "O102": [11.85, 5.51, 8.38], "O103": [7.47, 12.08, 7.09], "O104": [0.98, 3.76, 10.89], "O105": [3.17, 9.77, 8.22], "O106": [11.57, 5.76, 3.92], "O107": [6.6, 2.77, 11.36], "P108": [7.74, 8.15, 8.17]}}, "gap_in_hse06_ev": 5.14, "gap_in_r2scan_ev": 3.87, "levels": [{"charges": "+1/0", "above_valence_edge_in_hse06_ev": 3.12, "below_conduction_edge_in_hse06_ev": 2.02, "above_valence_edge_in_r2scan_ev": 2.15}, {"charges": "0/−1", "above_valence_edge_in_hse06_ev": 3.59, "below_conduction_edge_in_hse06_ev": 1.54, "above_valence_edge_in_r2scan_ev": 2.71}], "vertical_levels": [{"from_charge": "0", "to_charge": "+1", "above_valence_edge_in_hse06_ev": 0.97, "below_conduction_edge_in_hse06_ev": 4.16}, {"from_charge": "0", "to_charge": "−1", "above_valence_edge_in_hse06_ev": 5.14, "below_conduction_edge_in_hse06_ev": 0.0}, {"from_charge": "−1", "to_charge": "0", "above_valence_edge_in_hse06_ev": 1.64, "below_conduction_edge_in_hse06_ev": 3.49}], "u_by_charge_in_hse06_ev": {"0": 0.47}, "states_in_hse06": [{"charge": "+1", "unpaired_electrons": 0, "carriers": "on or beside the defect", "lowest_of_the_charges_tried_at_fermi_levels": "below 3.12 eV", "formation_energy_in_r2scan_ev": 2.23, "correction_included_in_hse06_ev": 0.39, "bonds_of_the_added_P": "O at 1.80, Ge at 2.33, Ge at 2.35 Å", "new_bonds_between_anions": ["O84–P108 at 1.80 Å"], "unpaired_electrons_tried_in_either_method": [0, 2], "starts": {"HSE06": 1, "r²SCAN": 11}, "largest_force_ev_per_angstrom": 0.026, "relaxed_positions_of_atoms_that_moved_over_0.15_angstrom": {"Ge9": [8.9, 8.5, 9.53], "Ge11": [6.98, 10.49, 10.81], "Ge21": [6.8, 7.25, 6.67], "Ge27": [8.4, 8.63, 4.6], "Ge29": [9.47, 11.15, 3.42], "Ge33": [10.66, 10.33, 6.37], "O44": [8.59, 9.83, 10.66], "O48": [8.1, 10.21, 3.98], "O52": [10.16, 6.47, 0.39], "O54": [7.69, 5.24, 0.12], "O55": [5.93, 9.43, 11.68], "O56": [6.93, 7.83, 4.97], "O57": [6.98, 12.09, 11.49], "O64": [6.33, 10.49, 9.18], "O65": [4.81, 10.91, 4.3], "O75": [8.46, 7.03, 10.38], "O76": [0.35, 9.87, 6.97], "O84": [9.26, 8.95, 6.29], "O92": [10.63, 10.95, 4.75], "O103": [7.38, 12.25, 7.14], "P108": [7.92, 9.13, 7.48]}}, {"charge": "0", "unpaired_electrons": 1, "carriers": "on or beside the defect", "lowest_of_the_charges_tried_at_fermi_levels": "above 3.12 eV and below 3.59 eV", "formation_energy_in_r2scan_ev": 4.38, "bonds_of_the_added_P": "Ge at 2.26, Ge at 2.29 Å", "atoms_with_most_spin": [{"atom": "P108", "spin": 0.78}], "unpaired_electrons_tried_in_either_method": [1], "starts": {"HSE06": 1, "r²SCAN": 16}, "largest_force_ev_per_angstrom": 0.051, "relaxed_positions_of_atoms_that_moved_over_0.15_angstrom": {"Ge6": [11.24, 7.35, 3.52], "Ge8": [5.86, 1.43, 11.17], "Ge9": [8.75, 8.51, 9.6], "Ge10": [4.58, 5.8, 8.27], "Ge11": [7.01, 10.65, 10.94], "Ge16": [7.89, 3.58, 0.3], "Ge21": [6.8, 7.16, 6.66], "Ge24": [4.1, 11.88, 5.61], "Ge26": [4.34, 10.1, 2.97], "Ge27": [8.59, 8.58, 4.62], "Ge29": [9.52, 11.15, 3.41], "Ge31": [4.13, 6.79, 11.13], "Ge32": [6.04, 12.06, 8.26], "Ge33": [10.7, 10.26, 6.22], "Ge34": [8.59, 6.79, -0.03], "O39": [9.53, 7.59, 3.52], "O41": [5.08, 6.8, 6.91], "O42": [8.99, 0.61, 2.92], "O43": [11.66, 9.11, -0.13], "O44": [8.55, 9.88, 10.73], "O46": [1.32, 5.41, 6.15], "O47": [4.75, 11.72, 7.2], "O48": [8.19, 10.15, 3.97], "O49": [9.9, 10.99, 7.59], "O52": [10.23, 6.59, 0.47], "O54": [7.8, 5.29, 0.27], "O55": [5.95, 9.66, 11.88], "O56": [7.12, 7.76, 5.01], "O57": [7.05, 12.27, 11.59], "O59": [11.44, 1.53, 10.59], "O62": [5.17, 6.52, 9.75], "O64": [6.22, 10.73, 9.38], "O65": [4.9, 10.84, 4.44], "O68": [5.65, 1.39, 9.43], "O72": [7.73, 3.06, 1.95], "O75": [8.43, 7.04, 10.51], "O76": [0.4, 9.99, 6.94], "O82": [5.08, 7.3, 0.35], "O83": [5.7, 9.22, 2.38], "O84": [9.77, 8.79, 5.93], "O87": [3.75, 11.3, 1.84], "O92": [10.69, 11.2, 4.72], "O94": [8.89, 0.96, 9.53], "O97": [9.03, 3.01, 4.37], "O103": [7.41, 12.22, 7.21], "O106": [11.63, 5.68, 3.71], "O107": [6.44, 2.98, 11.59], "P108": [7.44, 9.01, 7.79]}}, {"charge": "−1", "unpaired_electrons": 0, "lowest_of_the_charges_tried_at_fermi_levels": "above 3.59 eV", "formation_energy_in_r2scan_ev": 7.09, "correction_included_in_hse06_ev": 0.17, "bonds_of_the_added_P": "Ge at 2.23, Ge at 2.31, Ge at 2.41 Å", "unpaired_electrons_tried_in_either_method": [0], "starts": {"HSE06": 1, "r²SCAN": 8}, "largest_force_ev_per_angstrom": 0.011, "relaxed_positions_of_atoms_that_moved_over_0.15_angstrom": {"Ge1": [2.24, 2.97, 2.73], "Ge2": [0.19, 8.15, 9.36], "Ge6": [11.0, 7.74, 4.21], "Ge8": [5.88, 1.25, 11.24], "Ge9": [8.79, 8.45, 9.18], "Ge10": [4.56, 5.67, 8.47], "Ge11": [6.99, 10.49, 10.67], "Ge14": [11.56, 9.63, 1.77], "Ge15": [11.71, 7.25, -0.03], "Ge18": [4.98, 2.59, 4.21], "Ge19": [2.05, 11.92, 1.87], "Ge21": [6.43, 7.2, 6.51], "Ge22": [1.25, 5.4, 4.61], "Ge26": [4.53, 10.16, 2.97], "Ge27": [8.3, 8.56, 5.01], "Ge28": [9.03, 0.3, 7.76], "Ge30": [2.91, 0.29, 11.4], "Ge32": [6.04, 12.12, 8.21], "Ge33": [11.02, 10.35, 6.09], "Ge34": [8.54, 6.75, -0.36], "O37": [4.34, 1.04, 12.03], "O38": [3.31, 5.25, 11.72], "O39": [9.22, 7.44, 4.02], "O40": [3.03, 8.48, 5.86], "O41": [4.83, 6.77, 7.13], "O42": [8.84, 0.64, 3.09], "O43": [11.82, 9.0, 0.16], "O44": [8.55, 9.82, 10.32], "O45": [2.36, 1.29, 10.08], "O46": [1.84, 5.23, 6.24], "O47": [4.71, 12.08, 7.14], "O49": [9.92, 10.87, 7.36], "O50": [1.71, 1.32, 2.95], "O51": [1.01, 10.61, 2.32], "O52": [10.15, 6.54, 0.21], "O53": [7.27, 5.64, 6.56], "O54": [7.77, 5.2, -0.2], "O55": [5.97, 9.36, 11.5], "O56": [6.61, 7.84, 4.87], "O57": [7.05, 12.02, 11.52], "O58": [2.86, 5.43, 8.76], "O59": [11.48, 1.47, 10.6], "O60": [11.34, 8.06, 2.48], "O61": [10.47, 8.48, 8.74], "O64": [6.08, 10.7, 9.2], "O65": [5.13, 10.86, 4.45], "O67": [6.37, 1.76, 3.57], "O68": [5.77, 1.39, 9.5], "O70": [0.22, 6.9, 10.56], "O72": [8.12, 3.28, 1.92], "O73": [0.74, 8.64, 4.59], "O74": [1.98, 3.44, 1.08], "O75": [8.42, 7.03, 10.18], "O76": [0.62, 10.2, 7.04], "O77": [3.95, 3.24, 2.98], "O79": [5.48, 3.9, 5.23], "O80": [3.98, 1.46, 5.07], "O81": [1.24, 7.64, 8.01], "O83": [5.92, 9.57, 2.1], "O84": [10.38, 8.79, 5.63], "O85": [9.19, 2.48, 11.77], "O87": [3.72, 11.45, 2.08], "O88": [1.73, 0.3, 0.37], "O89": [1.25, 3.83, 3.86], "O90": [2.63, 11.2, 5.66], "O91": [5.32, 4.15, 8.07], "O92": [10.83, 11.36, 4.66], "O94": [9.0, 0.81, 9.43], "O95": [3.36, 8.88, 3.06], "O97": [8.84, 3.1, 4.44], "O98": [7.76, 7.88, 0.73], "O99": [10.1, 10.54, 1.99], "O106": [11.52, 6.1, 4.6], "O107": [6.36, 2.76, 11.89], "P108": [7.58, 8.94, 7.27]}}]}